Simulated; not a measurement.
{"formula": "KCuMnSe3", "space_group": "P2_1/m", "property": "band gap", "method": {"name": "HSE06, without phonons or spin–orbit coupling", "program": "dft", "known_error": "In our tests HSE06 left no gap in two magnets that are measured to have one of about 1 eV or more."}, "notes": ["The calculation keeps the crystal's symmetry, so it could miss a gap that needs orbitals or charges to order, or atoms to pair.", "The remaining notes are on the crystal's structure and ground state.", "Without a U, r²SCAN can turn an insulating sulfide or selenide with moments into a metal, as r²SCAN did GaV₄S₈ in our tests, though most such metals had no gap in HSE06 either.", "r²SCAN can give a metal moments that are too large, or that the real one lacks, and can choose the wrong order."], "structure": {"cell": {"a": 8.513, "b": 3.793, "c": 9.29, "beta": 111.2}, "sites": [["K", "2e", 0.222, 0.25, 0.261], ["Cu", "2e", 0.0726, 0.25, 0.5946], ["Mn", "2e", 0.6786, 0.25, 0.1494], ["Se", "2e", 0.1277, 0.25, 0.869], ["Se", "2e", 0.5278, 0.25, 0.8603], ["Se", "2e", 0.7673, 0.25, 0.4412]], "relaxed_in": "r²SCAN", "starting_structure": "a calculated one from the Alexandria database"}, "values": {"band_gap_eV": 0.0}, "ground_state": {"method": "r²SCAN", "program": "dft", "energy_above_hull_meV_per_atom": 17, "band_gap_eV": 0.0, "magnetic_order": "ferromagnetic"}, "notes_on_the_results": {"notes": ["It isn't counted as a half-metal in HSE06: the minority spin has a gap of 1.60 eV, but the Fermi level lies at or beyond its lower edge."]}, "run_times": {"this_property": ["HSE06 single point with band energies (12 atoms, 70 k-points, bands at 8 k-points, spin-polarised): 1.7 min on 16 vCPUs (Intel Xeon).", "HSE06 single point with band energies (12 atoms, 70 k-points, bands at 8 k-points, spin-polarised): 87 s on 32 vCPUs (Intel Xeon).", "PBEsol+U single point, 2 runs (12 atoms, 12 k-points, spin-polarised): 14 to 19 s each on 4 vCPUs (Intel Xeon).", "PBEsol+U search for the lowest filling of the orbitals (12 atoms, 12 k-points, spin-polarised, light settings): 25 s on 4 vCPUs (Intel Xeon).", "Together these used 78 vCPU-minutes."]}}